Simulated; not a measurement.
{"formula": "Eu2Pt3Si5", "space_group": "Ibam", "property": "magnetic moments under pressure", "method": {"name": "r²SCAN, from cells of slightly less and more volume with the shape and atoms relaxed, at 0 K", "program": "dft", "known_error": "In our tests of r²SCAN on three strongly magnetic metals, the net moment's fall with pressure was within 12% of the measured one in two of them, but three times too small in YFe₂, and in 29 crystals whose d ln m/d ln V was 1 or more, another meta-GGA found no magnetic order in half, and typically differed by a factor of two in the rest."}, "notes": ["The values leave out spin–orbit coupling.", "The remaining notes are on the crystal's structure and ground state.", "r²SCAN puts Eu's filled 4f levels too high, which narrows the gap of a compound of divalent Eu or closes it, and its volume can be 5% too small. It also binds trivalent Eu too weakly, by about 0.6 eV for each Eu atom beyond its usual error, in our test against measurement.", "r²SCAN can choose the wrong magnetic order in a metal."], "values": {"log_moment_slope_with_log_volume": 0.02, "hydrostatic_bulk_modulus_GPa": 133}, "structure": {"cell": {"a": 10.029, "b": 11.63, "c": 6.029}, "sites": [["Eu", "8j", 0.2326, 0.3706, 0], ["Pt", "4a", 0, 0, 0.25], ["Pt", "8j", 0.1122, 0.6359, 0], ["Si", "4b", 0.5, 0, 0.25], ["Si", "8g", 0, 0.2298, 0.25], ["Si", "8j", 0.149, 0.1114, 0]], "relaxed_in": "r²SCAN", "starting_structure": "a measured one from the Crystallography Open Database"}, "ground_state": {"method": "r²SCAN", "program": "dft", "energy_above_hull_meV_per_atom": 0, "magnetic_order": "antiferromagnetic"}, "notes_on_the_results": {"notes": ["With 2% less and more volume (steps of 0.02 in ln V), and the shape and atoms relaxed, in the same magnetic order, the pressure changes by +2.80 and −2.54 GPa, which is a bulk modulus of 133 GPa. Each 1% of volume changes a by 0.28%, b by 0.31% and c by 0.40%.", "The integral of the spin density's size, which is 1.40 μB per atom, changes by −0.03% when squeezed and by +0.04% when stretched, so d ln m/d ln V is 0.02.", "The remaining notes are on the crystal's structure and ground state.", "Spin–orbit coupling takes the ground state's density of states at the Fermi level from 0.42 to 0.56 per eV per atom."]}, "run_times": {"this_property": ["r²SCAN relaxation in a fixed cell, 6 runs (20 atoms, 288 k-points, spin-polarised): from 64 s (1 step) to 2.8 min (4 steps) on 16 vCPUs (AMD EPYC), summing to 12 min."]}}